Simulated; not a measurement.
{"formula": "Sr2ZnBiP", "space_group": "P2_1/m", "property": "point defect", "of": {"defect": "C on Bi's site"}, "method": {"name": "DD-RSH-CAM supercell at one k-point, with the atoms held where r²SCAN+rVV10 left them after a search in PBEsol, and corrected for its size", "program": "VASP 6.6.1, with our DFT code for the band gap and the permittivities, and pydefect 0.10.1 for the correction", "known_error": "Four deep acceptors' levels were 0.4 to 1.2 eV deeper than measured."}, "notes": ["Charges from +1 to −1 were calculated, in a supercell of 50 atoms whose images lie 11.2 Å apart. There, at one mean-value k-point, away from Γ, VASP relaxed ten defect structures with PBEsol, and then, with r²SCAN+rVV10, the best at each charge that the defect held. A relaxation stops, often at its first step in the second functional, once it is predicted to gain under 4 meV more in the first or 8 meV in the second, and that gain is counted. One that runs out of steps may have up to 50 meV left. The size correction (after Kumagai and Oba) uses a static permittivity of 13 to 20 by axis.", "Only the nearest neighbours are listed, so longer bonds may be left out.", "A shallow level's depth isn't the hybrid's own, since the model takes its mass and permittivity from the study in r²SCAN.", "The remaining notes are on the crystal's structure and ground state.", "Without spin–orbit coupling, the gap in r²SCAN+rVV10 of a compound of Pb, Bi or Po can be far wider than the real one, as it is in PbTe and Bi₂Te₃.", "With spin–orbit coupling a gap in r²SCAN+rVV10 is usually too narrow, so it needn't be nearer the real one than the gap without."], "caution": "Some of these results are doubtful; see the notes after them.", "values": {"host_band_gap_eV": 0.92, "stable_charges": [0, -1], "transition_levels": [{"charges": "0/-1", "above_valence_band_eV": 0.0, "below_conduction_band_eV": 0.92, "kind": "shallow acceptor"}]}, "structure": {"cell": {"a": 7.585, "b": 4.484, "c": 9.378, "beta": 106.74}, "sites": [["Sr", "2e", 0.1946, 0.25, 0.3932], ["Sr", "2e", 0.2259, 0.25, 0.9733], ["Zn", "2e", 0.5191, 0.25, 0.74], ["Bi", "2e", 0.6938, 0.25, 0.3014], ["P", "2e", 0.8286, 0.25, 0.8235]], "relaxed_in": "r²SCAN+rVV10", "starting_structure": "a calculated one from the Alexandria database"}, "ground_state": {"method": "r²SCAN+rVV10", "program": "our DFT code", "energy_above_hull_meV_per_atom": 3, "magnetic_order": "none"}, "notes_on_the_results": {"notes": ["VASP then ran DD-RSH-CAM on three of the defect's structures and on the perfect cell, with the atoms held. Those are the states that were stable in r²SCAN or might become so, and the hybrid hasn't tested any other charge. The valence-band top is the perfect cell's highest level, moved by r²SCAN's step from its k-point to the true top, and the gap of 0.9 eV is DD-RSH-CAM's by our DFT code. These values leave out spin–orbit coupling, which narrows the ground state's gap by 0.14 eV. DD-RSH-CAM's share of exact exchange falls from 100% at short range to 10% at long range, which is the inverse of the crystal's electronic permittivity, and is half way between at 0.4 Å.", "As the Fermi level rises through the gap, the defect's charge goes from 0 to −1. (0/−1) is shallow: no deeper state of its hole was found, and a hydrogen-like model with a calculated band mass of 0.16 free-electron masses binds it by under 0.01 eV. No positive state was found to be stable in the gap (though the crossing (+1/−1) lies only 0.06 eV inside the valence band).", "Counting from the valence-band top, the study from r²SCAN+rVV10's energies, in HSE06's gap of 0.8 eV, has (0/−1) shallow, under 0.01 eV from the valence-band top by a hydrogen-like model.", "At a charge of −1, it has 2 Zn at 1.98 Å and 3 Sr at 2.94 to 2.97 Å, where Bi had 2 Zn at 2.73 Å and 5 Sr at 3.54 to 3.64 Å (of which 2 Sr are now 4.08 Å away), and lies 0.6 Å off the site, and 2 Zn atoms have moved 0.9 Å towards the defect's site.", "In DD-RSH-CAM some of the charge is in a band at a charge of 0, so that state is left out.", "These further numbers aren't settled. A state at a charge of 0 isn't counted, since some of the charge is in a band. If it is counted, then by DD-RSH-CAM's own states, at +1, 0 and −1, (0/−1) lies 0.14 eV inside the valence band. The energy of so spread a hole depends on the cell. At its one k-point, the perfect crystal's highest filled level lies 0.49 eV below the valence-band top, and the hole gains up to 0.16 eV by exchange with itself."]}, "run_times": {"this_property": ["Our DFT code, r²SCAN DFPT permittivity and Born charges with their ground state (10 atoms, 120 k-points, further k-points of its own for the field's response): 2.2 min on 16 vCPUs (AMD EPYC).", "Our DFT code, RPA@r²SCAN dielectric matrix at one q-point with its ground state (10 atoms, 2 k-points, 1,274 empty bands, 150 eV screening cutoff): 39 s on 16 vCPUs (Intel Xeon).", "Our DFT code, DD-RSH-CAM single point (10 atoms, 50 k-points): 1.8 min on 16 vCPUs (Intel Xeon).", "Our DFT code, DD-RSH-CAM's screened stand-in single point with band energies (10 atoms, 50 k-points, bands at 1 k-point): 3.1 min on 16 vCPUs (Intel Xeon).", "Our DFT code, r²SCAN single point, 2 runs (10 atoms): 10 s (36 k-points) and 22 s (120 k-points) on 4 vCPUs (AMD EPYC).", "Our DFT code, r²SCAN single point with band energies (10 atoms, 72 k-points, bands at 134 k-points): 13 s on 16 vCPUs (AMD EPYC).", "Our DFT code, r²SCAN single point with band energies, 2 runs (10 atoms, 72 k-points): 16 s (bands at 16 k-points) and 16 s (bands at 15 k-points) on 4 vCPUs (AMD EPYC).", "Our DFT code, HSE06 single point with band energies (10 atoms, 50 k-points, bands at 1 k-point): 1.7 min on 16 vCPUs (AMD EPYC).", "Our DFT code, r²SCAN single point with band energies (10 atoms, 72 k-points, bands at 4 k-points): 19 s on 4 vCPUs (Intel Xeon).", "Our DFT code, r²SCAN DFPT Γ-point phonons, permittivity and Born charges with their ground state (10 atoms, 120 k-points, further k-points of its own for the field's response): 1.9 min on 16 vCPUs (AMD EPYC).", "pydefect, finite-size charge corrections, 15 runs: 2 s each on 4 vCPUs, summing to 30 s.", "Its runs, timed or not, include those on the perfect crystal, and the semilocal search for the defect's structures."]}}